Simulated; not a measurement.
{"formula": "MgRh2Sn4", "space_group": "R-3m", "property": "plasma frequency and Fermi velocity", "method": {"name": "r²SCAN", "program": "The DFT code and BoltzTraP2 26.3.1", "known_error": "In our tests on 28 metals, its plasma frequencies missed the measured ones by 13% in the median and were mostly too high, most of all in the magnets Fe and FeSn, at 1.7 and 2.6 times the measured."}, "notes": ["BoltzTraP2 interpolated the bands from 438 irreducible k-points. The sums over the Fermi surface are at 300 K, without spin–orbit coupling. The plasma frequency is Drude's, unscreened. All electrons are taken to have one mean free path λ, which isn't calculated. Correlations that make electrons heavier are left out."], "structure": {"cell": {"a": 4.395, "c": 27.497}, "sites": [["Mg", "3a", 0, 0, 0], ["Rh", "6c", 0, 0, 0.0989], ["Sn", "6c", 0, 0, 0.2], ["Sn", "6c", 0, 0, 0.3965]], "relaxed_in": "r²SCAN", "starting_structure": "a calculated one from the Alexandria database"}, "values": {"plasma_frequency_eV": 5.25, "rms_fermi_velocity_1e5_m_per_s": 7.51, "resistivity_times_mean_free_path_1e-16_ohm_m2": 13.9, "lowest_plasma_frequency_eV": 3.03, "highest_plasma_frequency_eV": 6.07, "resistivity_times_mean_free_path_along_best_axis_1e-16_ohm_m2": 10.6, "resistivity_times_mean_free_path_along_worst_axis_1e-16_ohm_m2": 36.9}, "ground_state": {"method": "r²SCAN", "program": "dft", "energy_above_hull_meV_per_atom": 27, "magnetic_order": "none"}, "notes_on_the_results": {"notes": ["The plasma frequency is 6.07 eV in the ab plane and 3.03 along c, with a root mean square of 5.25. On their own k-mesh, these sums have 0.41 states per eV and atom at the Fermi level.", "The resistivity times λ is 10.6 × 10⁻¹⁶ Ω m² in the ab plane and 36.9 along c, with a harmonic mean of 13.9."]}, "run_times": {"this_property": ["r²SCAN single point with band energies, 2 runs (7 atoms, 392 k-points): 14 s (bands at 66 k-points) and 19 s (bands at 144 k-points) on 4 vCPUs (AMD EPYC).", "r²SCAN single point with band energies, 3 runs (7 atoms, 392 k-points): from 11 s (bands at 438 k-points) to 15 s (bands at 320 k-points) on 16 vCPUs (AMD EPYC), summing to 41 s.", "BoltzTraP2, band interpolation and Boltzmann transport, 3 runs (7 atoms, 6 bands): from 6 s (66 irreducible k-points) to 7 s (438 irreducible k-points) on 4 vCPUs (AMD EPYC), summing to 20 s.", "Together these used 14 vCPU-minutes."]}}